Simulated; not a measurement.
{"formula": "TlBrO4", "space_group": "Pnma", "property": "effective masses", "method": {"name": "r²SCAN without spin–orbit coupling or phonons, as the bare bands' conductivity masses, averaged over each edge's carriers at 300 K", "program": "The DFT code and BoltzTraP2 26.3.1", "known_error": "In our tests against HSE06 with spin–orbit coupling, r²SCAN's mean masses were 8% off for the electrons of 12 semiconductors and 13% off for the holes of nine, which were mostly too light."}, "notes": ["A carrier's mass is the harmonic mean over directions.", "The distance to the next band is the least at one k-point, among the states within 0.1 eV of the edge.", "Spin–orbit coupling on its heavy atoms can change the masses markedly.", "Coordinates of k are in the reciprocal axes of the conventional cell.", "The remaining notes are on the crystal's structure and ground state.", "The gap in r²SCAN is typically 20 to 30% too narrow, by our tests."], "structure": {"cell": {"a": 9.224, "b": 6.049, "c": 7.655}, "sites": [["Tl", "4c", 0.1764, 0.25, 0.1662], ["Br", "4c", 0.0744, 0.25, 0.6842], ["O", "4c", 0.2127, 0.25, 0.5528], ["O", "4c", 0.4239, 0.25, 0.925], ["O", "8d", 0.0823, 0.0318, 0.8089]], "relaxed_in": "r²SCAN", "starting_structure": "a calculated one from the Open Quantum Materials Database"}, "values": {"electron_mass_mₑ": 1.3, "electron_masses_by_direction_mₑ": {"along a": 0.97, "along b": 1.0, "along c": 3.4}, "electron_density_of_states_mass_mₑ": 2.4, "effective_density_of_conduction_states_at_300_K_per_cm3": 9.4e+19, "conduction_bottom_at": "near k = (0.33, 0, 0)", "distance_to_the_next_conduction_band_eV": 0.0, "hole_mass_mₑ": 1.7, "hole_masses_by_direction_mₑ": {"along a": 1.2, "along c": 1.3, "along b": 8.0}, "hole_density_of_states_mass_mₑ": 3.0, "effective_density_of_valence_states_at_300_K_per_cm3": 1.3e+20, "valence_top_at": "Γ", "distance_to_the_next_valence_band_eV": 0.04}, "ground_state": {"method": "r²SCAN", "program": "dft", "energy_above_hull_meV_per_atom": 342, "magnetic_order": "none"}, "run_times": {"this_property": ["r²SCAN single point with band energies, 6 runs (24 atoms, 24 k-points): from 7 s (bands at 30 k-points) to 28 s (bands at 320 k-points) on 16 vCPUs (AMD EPYC), summing to 1.9 min.", "r²SCAN single point with band energies (24 atoms, 24 k-points, bands at 2 k-points): 10 s on 4 vCPUs (AMD EPYC).", "BoltzTraP2, band interpolation and Boltzmann transport (24 atoms, 8 bands, 607 irreducible k-points): 16 s on 4 vCPUs (AMD EPYC).", "Together these used 33 vCPU-minutes."]}}